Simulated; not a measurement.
{"formula": "Bi2S3", "space_group": "Pnma", "property": "how the gap and the moments change with volume and pressure", "method": {"name": "a calculation under pressure, starting from the crystal as relaxed in r²SCAN+D3", "program": "our DFT code", "run_in": "r²SCAN+D3", "as_run": ["Our DFT code calculated the response to pressure, in r²SCAN+D3."], "in_general": "The crystal is held at 2% less and more volume, or 1% if its gap is narrow, with its shape and atoms relaxed, in the ground state's own method and magnetic order. The gap is that method's own, and not a hybrid's. No slope counts where the two sides differ widely, as when another band edge or spin state takes over. Our DFT code or VASP gives each cell's forces, stress, moments and levels. Our DFT code relaxes the atoms, and our own scripts do so for VASP, whose stress they correct for its cutoff. They also choose the cells and take differences."}, "notes": ["Our DFT code calculated the response to pressure, in r²SCAN+D3.", "These calculations were built for searches that have targets. A number that is said to meet or count for no target, or not to be judged, is one that we don't rely on."], "values": {"gap's_slope_with_the_logarithm_of_the_volume_in_eV": null, "gap's_slope_with_pressure_in_meV_per_GPa": null, "least_direct_gap's_slope_with_the_logarithm_of_the_volume_in_eV": 1.77, "growth_of_the_moments_for_1%_more_volume_in_%": null, "bulk_modulus_under_hydrostatic_pressure_in_GPa": 33}, "structure": {"cell": {"a": 11.359, "b": 3.984, "c": 11.071}, "sites": [["Bi", "4c", 0.0137, 0.25, 0.1743], ["Bi", "4c", 0.3395, 0.25, 0.9672], ["S", "4c", 0.049, 0.25, 0.6285], ["S", "4c", 0.214, 0.25, 0.3069], ["S", "4c", 0.3785, 0.25, 0.5572]], "relaxed_in": "r²SCAN+D3", "starting_structure": "a measured one from the Crystallography Open Database"}, "notes_on_the_results": {"notes": ["Under pressure: with 2% less and more volume (steps of 0.02 in ln V), and the shape and atoms relaxed, the pressure changes by +0.72 and −0.60 GPa, which is a bulk modulus of 32.9 GPa. Each 1% of volume changes a by 0.59%, b by 0.13% and c by 0.27%.", "The r²SCAN+D3 gap changes by −70 meV when squeezed and by +41 meV when stretched. Those make no single slope. The squeezed side alone gives a dE/d ln V of 3.50 eV and the stretched side 2.05, and neither counts for a target.", "The least direct gap changes by −39 meV when squeezed and by +32 meV when stretched, so its dE/d ln V is 1.77 eV and its dE/dP is −53.6 meV per GPa."]}, "run_times": {"this_calculation": ["Our DFT code, r²SCAN+D3 relaxation in a fixed cell, 8 runs (20 atoms, 90 k-points): from 22 s (1 step) to 3.2 min (7 steps) on 16 vCPUs (Intel Xeon), summing to 12 min.", "Our DFT code, r²SCAN+D3 single point with band energies, 3 runs (20 atoms, 20 k-points): from 12 s (bands at 28 k-points) to 22 s (bands at 27 k-points) on 16 vCPUs (Intel Xeon), summing to 47 s.", "Together these used 3.5 vCPU-hours."]}}